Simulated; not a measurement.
{"formula": "CuC6N2H4SCl", "space_group": "Ima2", "property": "relaxed structure and formation energy", "method": {"name": "r²SCAN+rVV10", "program": "dft", "known_error": "On molecular and organic crystals with hydrogen in our tests, none with a Hubbard U, it put 14 formation energies 0.1 eV per atom below their measured enthalpies, and made volumes 5% too small, on average. Its competing phases and elements may have used any of our builds. Put on one zero, their energies agreed within 0.13 meV per atom in nine of ten, but about one magnetic run in fifty ended in another state."}, "notes": ["The hull is built from a list of measured and predicted phases of these elements, in the same method. Most of those were relaxed by a learned potential and then loosely by DFT, which in a few left the potential's cell as it was.", "In our tests the cohesive energies of 22 transition metals missed by 0.4 eV per atom on average, and a compound carries its elements' errors in proportion.", "The formation energy leaves out zero-point energy, which matters with so much hydrogen.", "An organic compound can lie far above the hull and still keep, since its bonds change only over high barriers.", "A label such as C1 counts that element's sites, in the structure's order.", "The formation energy is relative to fcc Cu, graphite, N₂ molecules, H₂ molecules, orthorhombic S₈ and Cl₂ molecules.", "r²SCAN binds monovalent Cu in halides too weakly against divalent Cu and the metal, by 0.3 to 0.5 eV for each Cu atom in our tests against measurement. So it makes the real CuCl, CuBr and CuI unstable, and halides with less Cu too stable.", "r²SCAN+rVV10 puts Cu's and Ag's filled d levels too high, so such a compound's gap is typically 0.6 to 1.1 eV too narrow, and can close."], "structure": {"cell": {"a": 12.108, "b": 3.728, "c": 15.456}, "sites": [["Cu", "4a", 0, 0, 0], ["C", "8c", 0.1323, 0.2376, 0.3085], ["C", "8c", 0.191, 0.1227, 0.8794], ["C", "8c", 0.1914, 0.0973, 0.2408], ["N", "8c", 0.1474, 0.5238, 0.4518], ["H", "8c", 0.043, 0.2559, 0.8082], ["H", "8c", 0.1472, -0.0135, 0.186], ["S", "4b", 0.25, 0.6522, 0.5137], ["Cl", "4a", 0, 0, 0.5948]], "relaxed_in": "r²SCAN+rVV10", "before_relaxation": {"source": "a measured one from the Crystallography Open Database", "space_group": "Ima2", "cell": {"a": 12.229, "b": 3.84, "c": 15.724}, "sites": [["Cu", "4a", 0, 0, 0], ["C", "8c", 0.1341, 0.2383, 0.3029], ["C", "8c", 0.1914, 0.1259, 0.8736], ["C", "8c", 0.1926, 0.1073, 0.2372], ["N", "8c", 0.1488, 0.515, 0.4448], ["H", "8c", 0.051, 0.238, 0.8039], ["H", "8c", 0.1612, 0.0176, 0.192], ["S", "4b", 0.25, 0.6378, 0.5053], ["Cl", "4a", 0, 0, 0.5886]]}}, "values": {"formation_energy_eV_per_atom": -0.03, "energy_above_hull_meV_per_atom": 294, "cohesive_energy_eV_per_atom": 4.94, "band_gap_eV": 0.82, "gap_is_direct": false, "least_direct_gap_eV": 0.84, "density_g_per_cm3": 2.24, "volume_Å3_per_atom": 11.63, "magnetic_order": "none", "dimensions_of_bonding": 2, "is_polar": true, "nearest_neighbours_Å": {"C–H": 1.08, "C–N": 1.35, "N–S": 1.64, "Cu–N": 1.94, "Cu–Cl": 2.37}, "neighbours": {"Cu": "2 N at 1.94 Å (135° apart) and 2 Cl at 2.37 Å [CuN₂Cl₂ tetrahedron, angles 102 to 135°]", "C1 and C3": "1 H at 1.08 Å and 2 C at 1.37 to 1.42 Å (C–C–C 118 to 121°)", "C2": "1 N at 1.35 Å and 2 C at 1.41 and 1.43 Å", "N": "1 C at 1.35 Å, 1 S at 1.64 Å (C–N–S 108°) and 1 Cu at 1.94 Å", "H1 and H2": "1 C at 1.08 Å", "S": "2 N at 1.64 Å (99° apart)", "Cl": "2 Cu at 2.37 Å (104° apart)"}, "shortest_distances_of_other_pairs_Å": {"Cu–Cu": 3.73}, "lowest_mixture_of_other_formulas": [{"formula": "NH4Cl", "space_group": "P-43m", "share_of_atoms": 0.4, "formation_energy_eV_per_atom": -0.706, "structure_is_from": "the Materials Project"}, {"formula": "C", "share_of_atoms": 0.4}, {"formula": "CuS", "space_group": "R-3m", "share_of_atoms": 0.133, "formation_energy_eV_per_atom": -0.291, "structure_is_from": "our own calculations"}, {"formula": "N2", "space_group": "P4_2/mnm", "share_of_atoms": 0.067, "formation_energy_eV_per_atom": -0.047, "structure_is_from": "the Materials Project"}], "energy_above_that_mixture_meV_per_atom": 294}, "measured": ["Measured at 298 K: a = 12.229 Å, b = 3.840 Å and c = 15.724 Å (Papaefstathiou et al., Crystal Growth & Design, 2001; COD 4505852). The relaxed volume is 5.5% smaller. In the measured cell, the relaxed fractional coordinates put every atom but H within 0.09 Å of its measured place, and every H within 0.28 Å. A measured place of H is often rough, above all where it was found with X-rays, which hardly see H and put it too near the atom that it is bonded to."], "notes_on_the_results": {"notes": ["DFT reaches this structure both by itself and after a learned potential has taken the relaxation's first steps. No distortion of lower symmetry was looked for, except any that an order of spins or orbitals brings, so the crystal may be unstable against one.", "Its volume ends 6% smaller than in the measured structure from which it began. The calculation leaves out thermal and zero-point expansion.", "Through its 2 N and 2 Cl, Cu shares corners with 2 Cu (Cu–Cl–Cu 104°). That count leaves out C and S.", "The strongest bonds, judged by their lengths, form layers, and the shortest contact between those is H–Cl at 2.91 Å. Between atoms other than H it is C–Cl at 3.57 Å.", "The CuS in the mixture lies 8 meV per atom below a measured form, which is in space group P6_3/mmc (COD 9009723).", "No other structure of this formula was found to lie lower.", "No moments survive from a start with parallel spins.", "The band gap is indirect, from Γ to a point near k = (0, 0.13, 1). The least direct gap lies at the zone-boundary point k = (0, 0, 1). Here k is in the reciprocal axes of the conventional cell."]}, "run_times": {"relaxation_and_ground_state": ["The learned potential PET-MAD, first guess at the structure, which DFT may not use (30 atoms): 19 s on 4 vCPUs (AMD EPYC).", "r²SCAN+rVV10 single point, 4 runs (30 atoms): from 10 s (24 k-points, spin-polarised) to 16 s (160 k-points) on 16 vCPUs (AMD EPYC), summing to 54 s.", "r²SCAN+rVV10 relaxation, 4 runs (30 atoms): from 15 s (24 k-points, 7 steps) to 25 s (24 k-points, 8 steps) on 16 vCPUs (AMD EPYC), summing to 82 s.", "r²SCAN+rVV10 single point with band energies, 2 runs (30 atoms, 81 k-points): 14 s (bands at 31 k-points) and 28 s (bands at 101 k-points) on 16 vCPUs (AMD EPYC).", "Together these used 49 vCPU-minutes."]}}